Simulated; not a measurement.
{"material": "amorphous As₄₁Ge₂₂S₃₇", "nominal_atomic_percent": {"As": 41.0, "Ge": 22.0, "S": 37.0}, "how_its_cells_were_made": "A learned potential (a NEP) cooled 6 melts of about 100 atoms (starting temperature 1200 K) at 0.7 K/ps, under 0.3 GPa, and another, PET-MAD, annealed them. VASP, in r²SCAN+rVV10 without spin, then relaxed each glass's atoms and volume at 0 K. The melts were cooled under a load, which was chosen to bring six trial glasses near their measured densities. So fast a quench leaves more disorder than a real glass has, and the composition may really crystallise or unmix.", "cell": "Number 1 of 6. One cell's values scatter about the glass's.", "atoms_in_the_cell": {"As": 40, "Ge": 22, "S": 36}, "structure": {"method": "A learned potential's quench, last relaxed in r²SCAN+rVV10 by our DFT code.", "cubic_cell_side_angstrom": 13.651, "positions_angstrom": {"As": [[8.1, 11.43, 1.34], [3.01, 6.16, 3.05], [10.17, 11.78, 9.68], [11.25, 12.32, 13.16], [3.83, 1.81, 1.77], [5.41, 9.54, 10.6], [8.7, 2.66, 11.9], [3.5, 5.75, 0.65], [0.49, 0.35, 0.54], [7.54, 2.23, 2.64], [7.78, 0.11, 3.92], [2.8, 11.75, 13.04], [13.01, 11.81, 1.17], [6.13, 7.98, 7.33], [11.78, 1.5, 11.26], [13.54, 4.68, 9.19], [1.98, 0.27, 2.55], [9.03, 3.03, 4.52], [9.88, 8.52, 10.65], [4.88, 8.69, 5.31], [5.09, 5.25, 4.06], [7.55, 9.84, 8.03], [1.49, 4.2, 2.77], [4.33, 7.88, 9.09], [7.56, 11.46, 6.19], [7.58, 9.45, 2.73], [8.73, 10.62, 11.33], [3.31, 11.93, 1.78], [9.86, 10.34, 13.55], [6.11, 10.59, 4.32], [10.02, 0.6, 9.68], [12.23, 9.12, 11.29], [12.5, 11.3, 10.21], [5.31, 13.47, 1.75], [10.05, 0.42, 0.74], [0.31, 10.33, 13.06], [3.25, 10.37, 6.1], [9.71, 12.67, 2.72], [10.14, 9.08, 8.2], [10.79, 7.21, 6.67]], "Ge": [[1.3, 4.64, 11.23], [5.56, 7.03, 0.86], [5.28, 2.75, 3.58], [6.19, 3.17, 6.81], [2.42, 9.26, 8.19], [13.31, 5.77, 3.28], [4.19, 13.64, 12.11], [12.13, 1.38, 1.61], [6.46, 5.29, 11.72], [12.27, 4.75, 0.06], [9.45, 9.33, 4.21], [3.51, 3.49, 10.72], [2.38, 7.65, 13.18], [12.38, 8.59, 5.18], [3.94, 9.53, 12.61], [2.9, 4.15, 8.3], [4.28, 11.41, 9.49], [13.02, 2.78, 4.99], [12.62, 9.94, 8.16], [8.29, 3.58, 9.61], [11.61, 3.85, 10.36], [0.3, 2.38, 8.46]], "S": [[2.09, 11.02, 9.56], [4.78, 4.82, 7.28], [0.45, 8.19, 8.25], [4.3, 5.55, 11.49], [4.69, 11.68, 7.27], [13.61, 0.89, 10.1], [8.93, 1.08, 5.64], [11.33, 3.48, 1.59], [6.92, 2.11, 8.61], [5.16, 9.27, 0.87], [12.23, 1.02, 3.83], [10.95, 5.32, 11.99], [12.42, 6.58, 1.34], [6.62, 3.24, 12.59], [3.03, 1.88, 12.35], [7.77, 4.4, 5.83], [8.34, 0.52, 11.19], [11.94, 4.75, 4.76], [5.15, 1.66, 5.57], [0.41, 3.64, 13.06], [2.34, 1.98, 7.74], [1.1, 6.88, 11.51], [10.21, 4.04, 8.61], [9.05, 7.4, 5.29], [4.79, 13.5, 9.98], [1.55, 3.28, 4.84], [7.46, 5.63, 9.79], [7.18, 6.99, 12.95], [9.68, 11.11, 5.55], [12.97, 10.6, 6.05], [1.08, 8.89, 0.93], [12.45, 1.79, 6.9], [11.41, 9.13, 3.24], [6.07, 13.48, 13.29], [6.61, 6.14, 2.63], [0.55, 7.5, 4.46]]}}, "density": {"method": "The volume that VASP's r²SCAN+rVV10 gave after the learned potential's quench.", "known_error": "It was about 4% under the measured density in 32 chalcogenide glasses and films.", "g_per_cm3": 3.75}, "thermal_conductivity": {"method": "Calculated by the harmonic theory of Allen and Feldman, in r²SCAN+rVV10 without spin, by our plane-wave PAW DFT code. That relaxed the cell's atoms again at its volume, to 0.003 eV/Å, and found its force constants by perturbation theory, at 300 eV and Γ. They were interpolated to 4×4×4 wavevectors, with the long-ranged forces of the Born charges. A mode's diffusivity sums its couplings to the others by the heat flux, and we gave that sum's delta function a Gaussian's standard deviation of 0.57 meV, which is four spacings of the lower half of the modes. The modes have Bose–Einstein statistics, and the structure is frozen at every temperature. Anharmonicity, the long free paths of sound waves, any electrons' heat and a film's interfaces are left out.", "known_error": "It usually reads low, and it failed its check on changes. For about 35 chalcogenide glasses and films at room temperature, it gave a median of about 0.75 of the measured value, and 0.6 to 1.15 for eight in ten. Most bulk selenides read about 0.7, as did Ge₂Sb₂Te₅, the best-measured film, while one laboratory's films and two Te-rich glasses mostly read high. It followed the changes among bulk Ge–Ga–Se glasses, but among like tellurides it did worse than assuming none. Other temperatures are unchecked, and many such glasses soften or crystallise below 600 K.", "at_300_k_w_per_m_k": 0.197, "along_x_y_and_z_at_300_k_w_per_m_k": [0.216, 0.153, 0.221], "by_temperature_w_per_m_k": {"100 K": 0.167, "150 K": 0.183, "200 K": 0.19, "250 K": 0.194, "300 K": 0.197, "400 K": 0.199, "500 K": 0.2, "600 K": 0.201}}, "dielectric_response": {"method": "Perturbation theory in r²SCAN+rVV10 by our DFT code, on one shifted k-point, with the ions' part from the harmonic modes at Γ. One soft mode can dominate that part in a cell.", "known_error": "These weren't checked against measurements, and defect levels in a quenched cell's gap can inflate them. In 99 chalcogenide cells the electronic constant was a median 6% above that of a method in VASP, and the static one 9%. In this cell, the program warned that the k-points may be too few for this response.", "electronic_dielectric_constant": 8.69, "static_dielectric_constant": 12.0, "mean_born_charges_e": {"As": 0.23, "Ge": 2.3, "S": -1.66}}, "run_times": ["r²SCAN+rVV10 relaxation, perturbation theory with a field and Allen–Feldman sums in our DFT code (98 atoms): 747 s on 16 vCPUs (AMD EPYC)."]}